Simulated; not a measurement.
{"formula": "Ca4Ag3F12", "space_group": "Im-3", "property": "magnetic ordering temperature, exchange couplings and magnons", "method": {"name": "r²SCAN linear response, with a classical Monte Carlo", "program": "The DFT code and UppASD 6.0.2"}, "notes": ["These values belong to the calculated collinear order, which may well not be the real one, and another order would have others.", "The spins are turned slightly, with all the electrons free to relax, and the energy is mapped on E = −Σ J e·e over pairs of unit vectors, so a positive J favours parallel spins.", "The Curie–Weiss temperature is much rougher than an ordering temperature, and can have the wrong sign where couplings compete.", "A coupling's neighbours are the number of such pairs that an atom of its first site has, on average.", "The remaining notes are on the crystal's structure and ground state.", "Without a U, r²SCAN can turn an insulating oxide or halide with moments into a metal.", "r²SCAN can give a metal moments that are too large, or that the real one lacks, and can choose the wrong order."], "caution": "Some of these results are doubtful; see the notes after them.", "structure": {"cell": {"a": 8.499}, "sites": [["Ag", "6b", 0, 0.5, 0.5], ["Ca", "8c", 0.25, 0.25, 0.25], ["F", "24g", 0, 0.1914, 0.3156]], "relaxed_in": "r²SCAN", "starting_structure": "a calculated one from the Alexandria database"}, "values": {"curie_temperature_K": 1.8, "mean_field_temperature_K": 2.0, "curie_weiss_temperature_K": 2.0, "model_keeps_the_order": true, "magnon_bandwidth_meV": 5.1, "spin_wave_stiffness_meV_Å2": 25, "exchange_stiffness_pJ_per_m": 0.03, "mean_spins_with_what_they_induce_μB": {"Ag": 0.33}, "chief_couplings": [{"pair": "Ag–Ag", "distance_Å": 4.25, "neighbours": 4, "J_meV": 0.02}, {"pair": "Ag–Ag", "distance_Å": 6.01, "neighbours": 8, "J_meV": 0.01}, {"pair": "Ag–Ag", "distance_Å": 7.36, "neighbours": 8, "J_meV": 0.04}]}, "ground_state": {"method": "r²SCAN", "program": "dft", "energy_above_hull_meV_per_atom": 82, "magnetic_order": "ferromagnetic", "kind_of_order_is_decided_in_this_method": false}, "notes_on_the_results": {"notes": ["No d or f shell in it has a moment of over 0.25 μB, so the model takes the atoms with the largest moments for its spins. Such moments needn't act as rigid spins, so its temperatures may be far off.", "An oxide or a halide without a gap is often a false metal, whose couplings can be far from the real crystal's.", "In this calculation it is a metal. Divalent silver is like divalent copper, for which KCuF₃ came out over four times too warm, and it has hardly been tested here.", "All of one atom's couplings add up to: Ag +0.53 meV. The model fades them out between 12 and 24 Å, and each sum is of the faded ones, though the chief couplings are given whole.", "In the model this order is stable against every small turn, so no spiral, canting or other order lies lower.", "Moments this small change their size as they turn, which the model leaves out, so the temperatures may be wrong by a factor of two or more.", "The magnons are from linear spin-wave theory without anisotropy. The higher magnons would be broadened by the electrons' spin flips. The model holds these small moments at a fixed size, so its magnons may be far off.", "The response is on a k-mesh of 256 points, with a smearing of 0.1 eV.", "A metal's distant couplings converge slowly. In our test on 142 metals of up to 16 atoms, by the force theorem, a k-mesh 1.5 times as fine, with the couplings faded out by 36 Å, changed the mean-field temperature by a median 1%. It changed those stiffnesses and magnon speeds that we would give as values by a median 3%, and one in ten by over 14%, and it reversed the order's stability against small turns in 9 of the metals.", "The remaining notes are on the crystal's structure and ground state.", "The magnetic order is undecided, since the lowest states are too close to rank with confidence."]}, "run_times": {"this_property": ["r²SCAN single point with exchange couplings (19 atoms, 256 k-points, spin-polarised): 4.1 min on 8 vCPUs (Intel Xeon).", "UppASD, classical Heisenberg Monte Carlo temperature scan with the model's ground state and spin waves (3 spins and 822 couplings per cell, supercells of some thousands of spins): 79 s on 2 vCPUs (AMD EPYC).", "Together these used 36 vCPU-minutes."]}}